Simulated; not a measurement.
{"formula": "CuNb2O6", "space_group": "P2_1/c", "property": "vacancy", "of": {"defect": "Cu vacancy", "charge": 0}, "method": {"name": "r²SCAN supercell, relaxed in a fixed cell", "program": "dft", "known_error": "In 25 pure metals the vacancy's energy was 0.3 eV from the measured one on average and up to 1.1 eV off, and five vacancies other than O's in compounds with a gap were 0.2 to 1.1 eV too low; no alloy or metallic compound was checked, and of magnetic compounds only two oxides, whose O vacancies were 0.3 and 0.9 eV too high."}, "notes": ["It is in an antiferromagnetic supercell of 144 atoms that repeats every 11.3 Å.", "In the compound the chemical potential of Cu is at most its element's, and wherever it is lower, the vacancy costs less by as much.", "Only the neutral defect was calculated, though in a crystal with a gap a charged one may cost less.", "The remaining notes are on the crystal's structure and ground state.", "r²SCAN can choose the wrong magnetic order, or give one to a crystal that really has none."], "caution": "Some of these results are doubtful; see the notes after them.", "structure": {"cell": {"a": 4.999, "b": 14.221, "c": 5.786, "beta": 92.35}, "sites": [["Cu", "4e", 0.2497, 0.0023, 0.1537], ["Nb", "4e", 0.2372, 0.6584, 0.2084], ["Nb", "4e", 0.2707, 0.1623, 0.6517], ["O", "4e", 0.0511, 0.5987, 0.9321], ["O", "4e", 0.073, 0.5773, 0.4068], ["O", "4e", 0.0978, 0.246, 0.3452], ["O", "4e", 0.4012, 0.7449, 0.9133], ["O", "4e", 0.4443, 0.0789, 0.8397], ["O", "4e", 0.4363, 0.0967, 0.3562]], "relaxed_in": "r²SCAN", "starting_structure": "a measured one from the Crystallography Open Database"}, "values": {"formation_energy_with_its_atom_put_in_its_element_eV": 3.42, "the_same_with_no_atom_moved_eV": 4.72, "element_as": "fcc Cu (space group Fm-3m)", "change_of_net_moment_muB": null}, "ground_state": {"method": "r²SCAN", "program": "dft", "energy_above_hull_meV_per_atom": 2, "magnetic_order": "antiferromagnetic"}, "notes_on_the_results": {"notes": ["Relaxing moves the nearest atoms: 4 O by 0.13 to 0.23 Å outwards.", "It has a net moment of 1.78 μB. This cell's electrons don't divide between the spins in whole numbers, as a lone defect's would, so its moment is unsure. The crystal's gap in r²SCAN is 1.27 eV, and the vacancy leaves 1.0 empty states in it, about 0.7 eV above the valence band, and 2.0 holes in the valence band or near it. Further empty levels lie down to about 0.1 eV under the conduction band. Electrons or holes crowd the band of so small a cell, and an estimate of that, 0.04 eV, has been taken off the energy.", "Many real oxides, nitrides and halides trap a hole on one or two anions beside a cation's vacancy, and a functional without exact exchange tends to spread it. So such a vacancy's empty levels may lie much deeper in the gap, and nothing here shows that it is a shallow acceptor.", "A learned potential (PET-OMat) gave DFT its first guess, and found no other low minimum by pushing the atoms around this vacancy. From the undistorted crystal, DFT reached the same energy. Four further starting structures for DFT had a new bond between two of the vacancy's anions. Those gave no clearly lower form. Also relaxed: the same site from a starting structure with bonded anions, 1.31 eV higher (its largest move is O's 1.14 Å and its shortest new contact is O–O at 1.39 Å); the same site from a starting structure with bonded anions, 1.42 eV higher (its largest move is O's 0.91 Å and its shortest new contact is O–O at 1.40 Å); the same site from a starting structure with bonded anions, 2.10 eV higher (its largest move is O's 1.13 Å and its shortest new contact is O–O at 1.43 Å); the same site from a starting structure with bonded anions, 2.60 eV higher.", "The remaining notes are on the crystal's structure and ground state.", "Without a U, the gap in r²SCAN of a compound with moments on an open d shell can be several times too narrow."]}, "run_times": {"this_property": ["Choice of a supercell: 1 s on 16 vCPUs (AMD EPYC).", "The learned potential PET-OMat, relaxations of a supercell with a vacancy (143 atoms, 1 defect position): 6.8 min on 16 vCPUs (AMD EPYC).", "r²SCAN relaxation in a fixed cell, 6 runs (143 atoms, 4 k-points, spin-polarised): from 2.9 min (9 steps) to 4.4 min (12 steps) on 16 vCPUs (AMD EPYC), summing to 22 min.", "r²SCAN single point, 6 runs (spin-polarised): from 20 s (72 atoms, 8 k-points) to 6.2 min (143 atoms, 4 k-points) on 16 vCPUs, summing to 17 min.", "r²SCAN relaxation in a fixed cell (144 atoms, 4 k-points, spin-polarised, 6 steps): 2.5 min on 16 vCPUs (AMD EPYC).", "Together these used 13 vCPU-hours.", "Its runs, timed or not, include those on the perfect crystal, but not any shared ones behind its element's energy."]}}